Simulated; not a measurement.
{"formula": "PtVTe4", "space_group": "C2/m", "property": "orbital make-up of the electronic states", "method": {"name": "r²SCAN+rVV10, with Löwdin's projections of the states", "program": "our DFT code", "known_error": "In our tests on 61 crystals, our DFT code and VASP agreed within 0.05 eV on a centre and 1 point on a share nine times in ten, but another choice of orbitals often changes a share by 10 to 60% of itself, and typically moves a centre by 0.1 eV, or by 0.3 for an early metal's d and 0.7 for a metal's p."}, "notes": ["Our DFT code projects the states on free atoms' orbitals, made orthogonal by Löwdin's method, and our own script averages over energy, so counts and shares are approximate.", "A shell's centre is the mean energy of the middle 80% of its filled states, over all its element's atoms, and its marks are the means around their 10% and 90% points. Its count includes its share of the bonds, so a formally empty shell has one too.", "Energies are from the Fermi level, and states are counted down to −12 eV, or −17 for V 3d, Te 5s and Te 5p. A shell may have gaps between its marks, so its centre is a mean and needn't be a level. Weight in a distant band can pull a mark far out, and the centre too.", "Densities of states are of both spins, and are converged to about 5%, except beside narrow peaks and in dips. Those at the Fermi level are averaged over about 0.1 eV, so beside a steep edge they take in its tail.", "The rest of the states lies in shells that aren't named, such as most elements' outer s, or in no orbital, as between the atoms. Most metals' empty p shells aren't projected on, so their neighbours' counts and shares take in part of that weight.", "These states are calculated without spin–orbit coupling, which would split Pt 5d and Te 5p.", "The remaining notes are on the crystal's structure and ground state.", "r²SCAN+rVV10 can give a metal moments that are too large, or that the real one lacks, and can choose the wrong order."], "caution": "The crystal's structure or ground state is in some doubt; see the notes after the results.", "values": {"filled_shells": {"Pt 5d": {"electrons_per_atom": 8.9, "centre_eV": -4.02, "lower_mark_eV": -5.7, "upper_mark_eV": -1.9}, "V 3d": {"electrons_per_atom": 3.8, "centre_eV": -1.49, "lower_mark_eV": -4.0, "upper_mark_eV": -0.3}, "Te 5s": {"electrons_per_atom": 1.9, "centre_eV": -11.31, "lower_mark_eV": -12.3, "upper_mark_eV": -7.4}, "Te 5p": {"electrons_per_atom": 4.2, "centre_eV": -2.86, "lower_mark_eV": -5.3, "upper_mark_eV": -0.8}}, "states_at_the_fermi_level_per_eV_per_atom": 0.38, "mean_states_per_eV_per_atom_in_ranges_from_the_fermi_level": {"−1.5 to 0 eV": 0.78, "−0.3 to 0 eV": 0.51, "0 to 0.3 eV": 0.33, "0 to 1.5 eV": 0.44}, "shares_at_the_fermi_level_percent": {"Te 5p": 60, "V 3d": 33, "Pt 5d": 4, "Te 5s": 1, "the rest": 2}, "states_at_the_fermi_level_per_eV_per_atom_of_its_element": {"Pt 5d": 0.093, "V 3d": 0.76, "Te 5s": 0.005, "Te 5p": 0.34}}, "structure": {"cell": {"a": 12.818, "b": 3.802, "c": 6.731, "beta": 100.17}, "sites": [["Pt", "2a", 0, 0, 0], ["V", "2d", 0, 0.5, 0.5], ["Te", "4i", 0.1251, 0, 0.3677], ["Te", "4i", 0.3783, 0, 0.1214]], "relaxed_in": "r²SCAN+rVV10", "starting_structure": "a calculated one from the Alexandria database"}, "ground_state": {"method": "r²SCAN+rVV10", "program": "our DFT code", "energy_above_hull_meV_per_atom": 101, "magnetic_order": "ferromagnetic", "kind_of_order_is_decided_in_this_method": false}, "notes_on_the_results": {"notes": ["Within 1.5 eV of the Fermi level the density of states, per eV and atom and averaged over about 0.1 eV, is highest (1.26) at the lower end of that range. Within 1.5 eV of the Fermi level it is lowest (0.31) at +0.30 eV.", "The remaining notes are on the crystal's structure and ground state.", "The magnetic order is undecided, since the lowest states are too close to rank with confidence."]}, "run_times": {"this_property": ["Our DFT code, r²SCAN+rVV10 single point with density of states (6 atoms, 600 k-points, 3,240-point k-mesh for the density of states, spin-polarised): 3.6 min on 16 vCPUs (Intel Xeon)."]}}